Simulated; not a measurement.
{"material": "amorphous Ta₅₁Al₄₉ oxide", "nominal_atomic_percent": {"Al": 16.28, "O": 66.78, "Ta": 16.94}, "how_its_cells_were_made": "The learned potential PET-MAD-S 1.6 cooled 6 melts of about 102 atoms (starting temperature 3900 to 4300 K) at 85 to 94 K/ps, with its pressure corrected to DFT's, to 45% of their starting temperature, and then to 300 K in a few ps. VASP, in r²SCAN+rVV10 without spin, then relaxed each glass's atoms and volume at 0 K. Springs kept the hot anions from pairing. So fast a quench leaves more disorder than a real glass has, and the composition may really crystallise or unmix.", "cell": "Number 2 of 6. One cell's values scatter about the glass's.", "atoms_in_the_cell": {"Al": 16, "O": 69, "Ta": 18}, "structure": {"method": "A learned potential's quench, last relaxed in r²SCAN+rVV10 by our DFT code.", "cubic_cell_side_angstrom": 10.855, "positions_angstrom": {"Al": [[5.85, 1.94, 4.21], [0.67, 0.87, 7.47], [5.84, 6.88, 1.14], [7.67, 10.56, 6.69], [7.02, 3.81, 1.31], [8.81, 0.79, 0.61], [1.0, 2.06, 10.43], [9.37, 2.31, 5.64], [6.8, 7.52, 9.59], [8.8, 0.44, 3.8], [6.22, 5.01, 3.71], [8.24, 9.02, 1.41], [3.63, 7.11, 10.57], [0.0, 3.89, 7.62], [3.09, 4.28, 3.76], [4.03, 3.09, 0.83]], "O": [[9.08, 9.91, 10.82], [1.58, 7.2, 1.67], [5.74, 2.99, 0.41], [2.26, 1.59, 7.2], [10.52, 2.21, 6.96], [10.42, 4.63, 2.36], [6.05, 4.98, 6.25], [2.57, 4.47, 5.53], [0.36, 7.46, 6.38], [9.35, 4.55, 8.38], [3.86, 4.49, 7.81], [7.17, 8.68, 3.09], [5.02, 2.44, 5.7], [2.58, 5.59, 10.83], [4.79, 0.55, 9.85], [3.22, 4.23, 1.97], [9.51, 2.19, 3.85], [6.44, 9.55, 5.86], [2.61, 6.74, 6.11], [3.04, 6.66, 8.87], [8.87, 7.62, 9.67], [1.7, 5.41, 3.49], [9.12, 8.61, 5.15], [4.96, 7.23, 6.47], [2.24, 0.15, 4.77], [6.39, 3.43, 8.61], [4.55, 0.65, 3.92], [10.68, 4.43, 5.87], [4.39, 10.8, 6.72], [1.03, 3.38, 0.84], [10.8, 0.29, 8.98], [6.33, 5.42, 1.97], [9.29, 7.77, 2.07], [6.99, 8.08, 0.51], [7.34, 6.12, 8.55], [10.37, 6.51, 4.21], [4.17, 7.28, 1.62], [10.4, 10.41, 3.87], [0.48, 10.19, 6.62], [3.26, 3.16, 10.11], [8.4, 2.63, 1.51], [8.5, 10.73, 2.09], [7.52, 6.01, 4.28], [8.68, 9.64, 7.79], [0.55, 8.33, 9.0], [6.0, 8.79, 8.63], [1.59, 8.34, 4.15], [7.69, 1.22, 10.23], [6.75, 0.8, 7.76], [3.35, 8.88, 10.54], [10.82, 5.69, 10.83], [8.06, 4.89, 0.17], [6.36, 3.31, 3.26], [3.62, 1.48, 1.52], [2.52, 10.03, 2.05], [8.73, 0.64, 5.65], [6.96, 0.6, 3.9], [4.31, 8.72, 3.88], [0.83, 1.59, 2.64], [1.13, 5.38, 7.86], [3.06, 8.93, 7.53], [8.16, 3.39, 6.22], [2.07, 0.64, 10.49], [10.35, 1.6, 0.43], [5.2, 10.16, 1.62], [4.54, 5.25, 4.23], [0.96, 3.23, 9.04], [2.96, 2.54, 4.05], [5.33, 6.63, 10.31]], "Ta": [[9.22, 5.76, 9.92], [3.59, 10.64, 0.23], [2.52, 4.6, 9.13], [9.88, 9.48, 9.15], [1.31, 5.25, 1.51], [8.74, 7.32, 3.8], [10.23, 2.81, 2.08], [6.23, 1.65, 9.3], [0.13, 9.21, 5.1], [5.71, 9.91, 3.36], [2.48, 0.98, 3.08], [2.79, 8.27, 2.69], [3.51, 1.27, 5.86], [7.35, 4.51, 7.48], [0.93, 5.8, 5.34], [5.05, 8.98, 7.07], [4.16, 5.48, 6.2], [1.81, 7.62, 7.77]]}}, "density": {"method": "The volume that VASP's r²SCAN+rVV10 gave after the learned potential's quench.", "known_error": "It was 4% from the measured density (root mean square) in 45 oxide glasses and dense films.", "g_per_cm3": 6.22}, "thermal_conductivity": {"method": "Calculated by the harmonic theory of Allen and Feldman, in r²SCAN+rVV10 without spin, by our plane-wave PAW DFT code. That relaxed the cell's atoms again at its volume, to 0.003 eV/Å, and found its force constants by perturbation theory, at 500 eV and Γ. They were interpolated to 4×4×4 wavevectors, with the long-ranged forces of the Born charges. A mode's diffusivity sums its couplings to the others by the heat flux, and we gave that sum's delta function a Gaussian's standard deviation of 1.2 meV, which is four spacings of the lower half of the modes. The modes have Bose–Einstein statistics, and the structure is frozen at every temperature. Anharmonicity, the long free paths of sound waves, any electrons' heat and a film's interfaces are left out.", "known_error": "It usually reads low, and it failed its check on films. For about 55 bulk oxide glasses at room temperature, it gave a median 0.8 of the measured value, and 0.65 to 1.1 for eight in ten. About a quarter of those were measured as diffusivities, which we multiplied by our own heat capacities. For 19 oxide and nitride films the median was 0.8 too, but that range was 0.5 to 1.6, and it predicted the changes between one laboratory's films no better than assuming none. In–Zn and In–Ga–Zn oxides read 0.45 to 0.75, and no oxide of Hf or Zr could be checked. Other temperatures are nearly unchecked, and the cold values can be much lower still, as Si₃N₄'s was at 100 K.", "cautions": ["Some of these results are doubtful; see the notes after them."], "at_300_k_w_per_m_k": 0.806, "along_x_y_and_z_at_300_k_w_per_m_k": [0.842, 0.818, 0.759], "by_temperature_w_per_m_k": {"100 K": 0.382, "150 K": 0.538, "200 K": 0.654, "250 K": 0.741, "300 K": 0.806, "400 K": 0.893, "500 K": 0.945, "600 K": 0.977}, "notes_on_the_results": {"cautions": ["In this cell, some interpolated modes away from Γ are imaginary, and are left out."]}}, "dielectric_response": {"method": "Perturbation theory in r²SCAN+rVV10 by our DFT code, on a shifted 2×2×2 mesh, with the ions' part from the harmonic modes at Γ. One soft mode can dominate that part in a cell.", "known_error": "These weren't themselves checked against measurements. In 356 oxide cells both constants were a median 2% above those of a method in VASP, whose static constant erred by about 25% against measured oxides. That one was 1.6 to 1.8 times too high for five of nine films with much La or Zr, and only 0.4 to 0.6 of the four highest measured constants, those of Nb₂O₅, SrTa₂O₆, LaLuO₃ and a bismuth borate.", "electronic_dielectric_constant": 3.7, "static_dielectric_constant": 15.0, "mean_born_charges_e": {"Al": 3.17, "O": -2.17, "Ta": 5.5}}, "run_times": ["r²SCAN+rVV10 relaxation, perturbation theory with a field and Allen–Feldman sums in our DFT code (103 atoms): 510 s on 16 vCPUs (AMD EPYC)."]}